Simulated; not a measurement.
{"material": "amorphous Al₇₃Zr₂₇ oxide", "family": "optical oxide films and glasses", "design": {"base": "Al", "second": "Zr", "second_percent": 27, "third": null, "third_percent": 0, "fourth": null, "fourth_percent": 0}, "nominal_atomic_percent": {"Al": 27.7, "O": 62.05, "Zr": 10.25}, "method": "The learned potential PET-MAD-S 1.6 cooled 6 melts of about 101 atoms (starting temperature 3400 to 3800 K) at 74 to 84 K/ps, with its pressure corrected to DFT's, to 45% of their starting temperature, and then to 300 K in a few ps. r²SCAN+rVV10 then relaxed each glass's atoms and volume at 0 K. Springs kept the hot anions from pairing. So fast a quench leaves more disorder than a real glass has, and the composition may really crystallise or unmix. VASP then calculated the cells in r²SCAN+rVV10 at one k-point, without spin. A learned potential proposes how the ions follow a strain or a field, and directions in which it slides are pinned. That can leave one cell's modulus a fifth too high. The moduli are Voigt's averages, an upper bound. Neighbours are counted within 1.32 times the cation's usual distance to its three nearest anions, and their means are over the cations. The mean bond length averages each kind of bond's median. The formation energy is from the elements' crystals and molecules, with no correction. The electrons' responses are plain r²SCAN's. The spectrum is of independent electrons on a finer mesh, with the empty bands raised by HSE06's shift. Tauc's line is fitted where α is 30,000 to 200,000 per cm, and no gap is given where it ends well below the cells' lowest transitions. The index is at 633 nm, from ε∞ in a finite field, with that spectrum's dispersion.", "check_against_measurements": {"summary": "Against measurements on dense films and bulk glasses of oxides and oxynitrides, this method's mean error, and its root-mean-square error in a change, were: density 1% low and 5% (45 cases); Young's modulus 18% low and 21% (29 cases); index 1% high and 3% (34 cases); dielectric constant κ 3% low and 37% (76 cases); Tauc gap 13% low and 23% (31 cases, and 1 with no value). Over amorphous materials of all sorts, they were 1% high and 2% for 50 bond lengths, and 1% high and 13% for 53 coordination numbers. No formation energy or thermal conductivity was compared.", "properties": {"density": {"bar": "met", "least_change_taken_as_resolved": "12%"}, "Young's modulus": {"bar": "missed, with an error in a change of 21% (23% among films), against a bar of 11% and 64% for predicting no change", "least_change_taken_as_resolved": "26%"}, "refractive index": {"bar": "missed, with an error in a change of 4.1% among films, against a bar of 3.5% and 19% for predicting no change", "least_change_taken_as_resolved": "7%"}, "dielectric constant κ": {"bar": "missed, with an error in a change of 37% (45% among films), against a bar of 15% and 90% for predicting no change", "least_change_taken_as_resolved": "57%"}, "Tauc gap": {"bar": "missed, with an error in a change of 23%, against a bar of 9% and 39% for predicting no change", "least_change_taken_as_resolved": "26%"}, "mean bond length": {"bar": "missed, with an error in a change of 2.7% among films, against a bar of 2% and 22% for predicting no change", "least_change_taken_as_resolved": "4%"}, "mean coordination number": {"bar": "missed, with an error in a change of 13% (15% among films), against a bar of 10% and 69% for predicting no change", "least_change_taken_as_resolved": "17%"}}}, "density_g_per_cm3": {"mean": 3.982, "standard_error": 0.068, "cells": 6}, "youngs_modulus_gpa": {"mean": 154.045, "standard_error": 10.104, "cells": 6}, "refractive_index": {"mean": 1.862, "standard_error": 0.011, "cells": 4}, "static_dielectric_constant": {"mean": 13.059, "standard_error": 0.324, "cells": 4}, "tauc_gap_ev": {"mean": 5.504, "standard_error": 0.03, "cells": 4}, "mean_coordination": {"mean": 5.117, "standard_error": 0.08, "cells": 6}, "mean_bond_length_angstrom": {"mean": 1.92, "standard_error": 0.007, "cells": 6}, "formation_energy_ev_per_atom": {"mean": -3.348, "standard_error": 0.006, "cells": 6}, "neighbours": {"Al": {"O": {"number": 4.679, "median_distance_angstrom": 1.818}}, "O": {"Al": {"number": 2.09, "median_distance_angstrom": 1.818}, "Zr": {"number": 1.04, "median_distance_angstrom": 2.126}}, "Zr": {"O": {"number": 6.306, "median_distance_angstrom": 2.126}}}, "spectrum": {"note": "Near and below the gap it includes the defect states that so fast a quench leaves.", "photon_energy_ev": [4.5, 5.0, 5.5, 6.0, 6.5, 7.0, 7.5, 8.0, 8.5], "epsilon_2": [0.0, 0.0, 0.029, 0.258, 0.923, 1.675, 2.319, 2.655, 2.855]}, "notes_on_the_results": {"remarks": ["HSE06's highest filled and lowest empty levels at Γ, which may be a defect's, lie 5.48, 5.33, 5.56, 5.55 eV apart in the cells. It puts the six levels on each side of the gap 1.21 eV further apart, on average, than r²SCAN does.", "Tauc's line is fitted to the cells' mean r²SCAN spectrum of independent electrons, raised by that much, where α is 30,000 to 200,000 cm⁻¹. α first reaches 10,000 cm⁻¹ at 5.75 eV and 100,000 cm⁻¹ at 6.40 eV.", "The cells' own indices are 1.891, 1.849, 1.864, 1.843, and those cells' mean density is 4.036 g/cm³."]}, "run_times": ["melt and quench on the learned potential PET-MAD-S 1.6, 6 runs (100 to 103 atoms): 7,394 to 10,707 s each on 4 vCPUs (AMD EPYC).", "r²SCAN+rVV10 relaxation in VASP, 6 runs (100 to 103 atoms): 240 to 901 s each on 16 vCPUs (AMD EPYC, Intel Xeon).", "r²SCAN response to a field in VASP, 4 runs (100 to 103 atoms): 666 to 1,485 s each on 16 vCPUs (AMD EPYC, Intel Xeon).", "r²SCAN+rVV10 force constants in VASP, 4 runs (100 to 103 atoms): 462 to 591 s each on 16 vCPUs (AMD EPYC, Intel Xeon).", "r²SCAN+rVV10 elastic constants in VASP, 6 runs (100 to 103 atoms): 531 to 1,202 s each on 16 vCPUs (AMD EPYC, Intel Xeon).", "HSE06 levels in VASP, 4 runs (100 to 103 atoms): 112 to 240 s each on 16 vCPUs (Intel Xeon).", "r²SCAN optical spectrum in VASP, 4 runs (100 to 103 atoms): 369 to 431 s each on 16 vCPUs (AMD EPYC, Intel Xeon)."]}